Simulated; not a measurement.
{"formula": "CaCuO(AsO4)", "space_group": "P2_12_12_1", "property": "effective masses", "method": {"name": "r²SCAN without spin–orbit coupling or phonons, as the bare bands' conductivity masses, averaged over each edge's carriers at 300 K", "program": "The DFT code and BoltzTraP2 26.3.1"}, "notes": ["A carrier's mass is the harmonic mean over directions.", "The distance to the next band is the least at one k-point, among the states within 0.1 eV of the edge.", "Values are capped at 50 mₑ. A heavier mass is only rough, and the interpolation's noise can make it far too light.", "Coordinates of k are in the reciprocal axes of the conventional cell.", "The remaining notes are on the crystal's structure and ground state.", "In our tests on oxides and fluorides of Cu or Ag that is beyond divalent, the gap in r²SCAN was typically 45 to 65% narrower than HSE06's, which may itself be too wide."], "caution": "Some of these results are doubtful; see the notes after them.", "values": {"electron_mass_mₑ": 6.6, "electron_masses_by_direction_mₑ": {"along a": 4.9, "along b": 7.9, "along c": 8.2}, "electron_density_of_states_mass_mₑ": 11, "effective_density_of_conduction_states_at_300_K_per_cm3": 9.1e+20, "conduction_bottom_at": "zone-boundary point k = (0.5, 0, 0.5)", "distance_to_the_next_conduction_band_eV": 0.0, "hole_mass_mₑ": 6.1, "hole_masses_by_direction_mₑ": {"along a": 2.1, "along c": "over 50", "along b": "over 50"}, "hole_density_of_states_mass_mₑ": 14, "effective_density_of_valence_states_at_300_K_per_cm3": 1.3e+21, "valence_top_at": "zone-boundary point k = (0, 0.5, 0)", "distance_to_the_next_valence_band_eV": 0.0}, "structure": {"cell": {"a": 5.605, "b": 7.595, "c": 9.42}, "sites": [["Ca", "4a", 0.0187, 0.2069, 0.1702], ["Cu", "4a", 0.2481, 0.7498, 1], ["As", "4a", 0.0182, 0.5564, 0.695], ["O", "4a", 0.0019, 0.1394, 0.4171], ["O", "4a", 0.0022, 0.3538, 0.6027], ["O", "4a", 0.0803, 0.7128, 0.5753], ["O", "4a", 0.2456, 0.4606, 0.3022], ["O", "4a", 0.2476, 0.9308, 0.2314]], "relaxed_in": "r²SCAN", "starting_structure": "a calculated one from the Alexandria database"}, "ground_state": {"method": "r²SCAN", "program": "dft", "energy_above_hull_meV_per_atom": 71, "magnetic_order": "none"}, "notes_on_the_results": {"notes": ["Two bands meet at the conduction bottom, to within 5 meV.", "Holes, whose edge lies at the zone-boundary point k = (0, 0.5, 0): 2.10 mₑ along a, 63 along c and 780 along b, with a harmonic mean of 6.08. Their density-of-states mass, with all bands and valleys, is 13.8 mₑ. Two bands meet at the edge, to within 5 meV.", "HSE06 puts the valence top near k = (0, 0.33, 0), so the holes' masses may differ from these.", "The gap of these bands, 0.78 eV, is well under HSE06's with spin–orbit coupling, 2.36, but HSE06 can overstate the gaps of such compounds, so either may be the nearer."], "on_the_method": {"known_error": "We have no test on bands as narrow as its electrons' and holes', whose masses depend strongly on the functional, and whose real carriers often hop as small polarons."}}, "run_times": {"this_property": ["r²SCAN single point with band energies, 6 runs (32 atoms, 60 k-points): from 38 s (bands at 36 k-points) to 3.6 min (bands at 320 k-points) on 16 vCPUs (Intel Xeon), summing to 13 min.", "r²SCAN single point with band energies (32 atoms, 60 k-points, bands at 2 k-points): 56 s on 4 vCPUs (Intel Xeon).", "BoltzTraP2, band interpolation and Boltzmann transport (32 atoms, 10 bands, 446 irreducible k-points): 11 s on 4 vCPUs (AMD EPYC).", "Together these used 3.4 vCPU-hours."]}}